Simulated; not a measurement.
{"formula": "K2UI4Br2", "space_group": "C2/m", "property": "effective masses", "method": {"name": "r²SCAN+U without spin–orbit coupling or phonons, as the bare bands' conductivity masses, averaged over each edge's carriers at 300 K", "program": "The DFT code and BoltzTraP2 26.3.1"}, "notes": ["A carrier's mass is the harmonic mean over directions.", "The distance to the next band is the least at one k-point, among the states within 0.1 eV of the edge.", "The masses are averaged over magnetic domains.", "The moments are held in their order, which a real crystal may have lost at 300 K. Another order, even of nearly the same energy, can halve or double a heavy mass.", "Values are capped at 50 mₑ. A heavier mass is only rough, and the interpolation's noise can make it far too light.", "These masses can depend strongly on the U, and with the same U two codes differed by a quarter in one of our tests. Real carriers in such a crystal may hop as small polarons, which are left out.", "In reality an actinide's 5f bands are much changed by spin–orbit coupling and by correlation, which are left out, so the figures for any edge that is made of them are only a rough guide.", "The remaining notes are on the crystal's structure and ground state.", "The ground state's moments on uranium are the spins alone, without the orbital moments that spin–orbit coupling brings. The real moments on uranium, and their order, may be quite different, or they may vanish.", "In our tests on UO₂, CeO₂ and CeF₃, the gap in r²SCAN+U was about 1 to 3 eV too narrow (against the measured gaps in Chen and Kaltsoyannis, J. Phys. Chem. C 126, 11426, 2022; Lukens et al., Chemical Science, 2023; and Itoh et al., Journal of Luminescence, 2009).", "With spin–orbit coupling a gap in r²SCAN+U is usually too narrow, so it needn't be nearer the real one than the gap without.", "r²SCAN+U can choose the wrong magnetic order, or give one to a crystal that really has none."], "caution": "Some of these results are doubtful; see the notes after them.", "values": {"electron_mass_mₑ": 20, "electron_masses_by_direction_mₑ": {"at 10° from a": 11, "along b": 28, "at 10° from the normal to the ab plane": "over 50"}, "electron_density_of_states_mass_mₑ": 13, "effective_density_of_conduction_states_at_300_K_per_cm3": 1.2e+21, "distance_to_the_next_conduction_band_of_its_spin_eV": 0.0, "hole_mass_mₑ": 4.8, "hole_masses_by_direction_mₑ": {"at 13° from the normal to the bc plane": 2.6, "along b": 5.9, "at 13° from c": 13}, "hole_density_of_states_mass_mₑ": 3.9, "effective_density_of_valence_states_at_300_K_per_cm3": 2e+20, "distance_to_the_next_valence_band_of_its_spin_eV": 0.04}, "structure": {"cell": {"a": 13.666, "b": 8.374, "c": 8.329, "beta": 125.7}, "sites": [["K", "4i", 0.2403, 0, 0.7403], ["U", "2a", 0, 0, 0], ["I", "8j", 0.0497, 0.2525, 0.3003], ["Br", "4i", 0.24, 0, 0.1402]], "relaxed_in": "r²SCAN+U (U = 1 eV on uranium)", "starting_structure": "a calculated one, made by putting other elements into a structure from the Materials Project or the Crystallography Open Database and relaxing it with the learned potential PET-OMat"}, "ground_state": {"method": "r²SCAN+U", "program": "dft", "energy_above_hull_meV_per_atom": 22, "magnetic_order": "antiferromagnetic", "kind_of_order_is_decided_in_this_method": false}, "notes_on_the_results": {"notes": ["Electrons: 10.7 mₑ at 10° from a, 27.9 along b and 55 at 10° from the normal to the ab plane, with a harmonic mean of 20.4. Their density-of-states mass, with all bands and valleys, is 13.4 mₑ. At the edge's own wavevector, the next band of its spin lies 0.07 eV higher. Among the states within 0.1 eV of the edge, that vertical distance falls to zero.", "HSE06 puts a band edge in another valley, so the masses may differ from these.", "The gap of these bands, 1.59 eV, is well under HSE06's, 2.70, so their edges may be other states than the real ones, or have other shapes.", "The magnetic cell is twice as large as the crystal's primitive cell. That folds the bands, so the next band can be the same one, brought from another wavevector.", "The remaining notes are on the crystal's structure and ground state.", "Started from a learned potential's guess instead, DFT relaxes the crystal into another form, with space group P-1 and 42.92 Å³ per atom, which is 14 meV per atom lower, and which the energy above the hull doesn't count.", "The magnetic order is undecided, since the lowest states are too close to rank with confidence. The spins lie 8.0 Å or more apart and hardly couple, so they would be paramagnetic at all but the lowest temperatures.", "The gap depends on the order: in r²SCAN+U and on the same k-points, another state, with a net moment of 2.0 μB per formula unit, has a gap that is 0.14 eV narrower."], "on_the_method": {"known_error": "We have no test on magnets or on bands as narrow as its electrons' and holes', whose masses depend strongly on the functional and the U, and whose real carriers often hop as small polarons."}}, "run_times": {"this_property": ["r²SCAN+U single point with band energies, 5 runs (18 atoms, 64 k-points, spin-polarised): from 1.7 min (bands at 27 k-points) to 9.0 min (bands at 320 k-points) on 16 vCPUs (Intel Xeon), summing to 23 min.", "BoltzTraP2, band interpolation and Boltzmann transport (18 atoms, 12 bands, 308 irreducible k-points): 3 s on 4 vCPUs (AMD EPYC).", "Together these used 6.2 vCPU-hours."]}}